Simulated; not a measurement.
{"formula": "Sn3Te4", "space_group": "R-3m", "property": "phonon spectrum", "method": {"name": "harmonic phonons by finite displacements in r²SCAN+rVV10", "program": "The DFT code for the forces and phonopy 4.13 for the interpolation, with our own scripts for the force constants and sums", "known_error": "In our tests on crystals that r²SCAN makes metals without moments, the entropy at 298 K was typically 2% from the measured one and at worst 13% too low (13 crystals), the highest optical frequency at Γ, without any longitudinal shift, typically 4% and at worst 14% (14), and the zone's boundary wasn't tested."}, "notes": ["The force constants are from frozen waves at 8 distinct wavevectors, on a superlattice that is at least 17 Å across. The softest waves were calculated again with more k-points.", "The electrons are smeared by 0.15 eV, which weakens any anomaly that comes from the Fermi surface.", "The sums over the modes are given whether or not the crystal survives to each temperature, and leave out anharmonicity, thermal expansion and the electrons' part.", "The k-points can move a metal's low modes far: in our tests a denser mesh raised one by half in one metal, and made a large imaginary one real in another.", "An instability that the Fermi surface causes between the calculated wavevectors could be missed, as could a weak one to a uniform strain.", "The Debye temperature is that of a Debye spectrum with the same mean frequency, and can lie far from the usual one, which rests on the sound waves.", "The dispersion's lines are in the reciprocal axes of the conventional cell, and run from Γ up to the wave that doubles the primitive cell. A point with * is interpolated, which is least sure for the lowest branches, and can make a real mode imaginary.", "Wavevectors q are in the reciprocal axes of the conventional cell.", "The values leave out spin–orbit coupling."], "values": {"has_imaginary_modes": false, "highest_frequency_cm-1": 167, "optical_frequencies_at_gamma_cm-1": [26, 26, 48, 49, 53, 53, 96, 96, 97, 98, 98, 116, 119, 119, 121, 121, 164, 167], "frequencies_at_zone_boundary_cm-1": {"q = (0, 0, 3/2)": [11, 11, 21, 22, 22, 40, 53, 53, 61, 96, 97, 97, 98, 98, 115, 118, 118, 121, 121, 164, 166], "q = (0, 1/2, 1)": [40, 40, 49, 53, 58, 65, 66, 69, 83, 100, 102, 104, 104, 109, 113, 114, 114, 118, 120, 146, 154], "q = (1/2, 0, 1/2)": [40, 41, 51, 52, 57, 64, 69, 70, 82, 101, 103, 103, 104, 110, 113, 114, 115, 116, 123, 146, 152]}, "dispersion_cm-1": {"(ζ, 0, 0)": {"ζ = 0": [0, 0, 0, 26, 26, 48, 49, 53, 53, 96, 96, 97, 98, 98, 116, 119, 119, 121, 121, 164, 167], "ζ = 3/8*": [41, 41, 46, 48, 58, 60, 63, 73, 78, 101, 102, 102, 104, 108, 110, 112, 114, 118, 123, 145, 150], "ζ = 3/4": [32, 33, 37, 40, 46, 60, 60, 66, 75, 96, 98, 99, 101, 105, 107, 115, 117, 120, 126, 146, 147], "ζ = 9/8*": [16, 20, 26, 31, 41, 45, 55, 57, 63, 95, 98, 99, 99, 104, 107, 116, 118, 120, 126, 156, 158], "ζ = 3/2": [40, 40, 49, 53, 58, 65, 66, 69, 83, 100, 102, 104, 104, 109, 113, 114, 114, 118, 120, 146, 154]}, "(ζ, ζ, 0)": {"ζ = 0": [0, 0, 0, 26, 26, 48, 49, 53, 53, 96, 96, 97, 98, 98, 116, 119, 119, 121, 121, 164, 167], "ζ = 1/6*": [32, 40, 43, 48, 50, 57, 61, 71, 72, 96, 99, 101, 103, 107, 107, 114, 114, 123, 125, 141, 142], "ζ = 1/4": [44, 46, 49, 57, 62, 63, 68, 72, 81, 98, 100, 102, 104, 107, 107, 113, 113, 121, 127, 137, 138], "ζ = 1/3*": [49, 49, 53, 58, 62, 63, 70, 78, 79, 100, 101, 102, 103, 105, 106, 109, 110, 125, 127, 134, 134], "ζ = 1/2": [40, 40, 49, 53, 58, 65, 66, 69, 83, 100, 102, 104, 104, 109, 113, 114, 114, 118, 120, 146, 154]}, "(0, 0, ζ)": {"ζ = 0": [0, 0, 0, 26, 26, 48, 49, 53, 53, 96, 96, 97, 98, 98, 116, 119, 119, 121, 121, 164, 167], "ζ = 3/8*": [4, 4, 8, 25, 25, 45, 53, 53, 53, 96, 96, 97, 98, 98, 116, 119, 119, 121, 121, 164, 167], "ζ = 3/4*": [7, 7, 14, 24, 24, 42, 53, 53, 57, 97, 97, 97, 98, 98, 115, 118, 118, 121, 121, 164, 167], "ζ = 9/8*": [10, 10, 19, 23, 23, 41, 53, 53, 60, 97, 97, 97, 98, 98, 115, 118, 118, 121, 121, 164, 167], "ζ = 3/2": [11, 11, 21, 22, 22, 40, 53, 53, 61, 96, 97, 97, 98, 98, 115, 118, 118, 121, 121, 164, 166]}}, "density_of_states": {"bin_width_cm-1": 10, "percent_of_modes": [0, 1, 2, 4, 11, 10, 9, 5, 2, 7, 21, 13, 7, 2, 6, 1, 0]}, "mean_frequency_cm-1": 89, "mean_frequency_by_element_cm-1": {"Sn": 90, "Te": 88}, "debye_temperature_of_the_mean_frequency_K": 171, "widest_gap_cm-1": 12, "branch_groups": [{"branches": 9, "range_cm-1": [0, 83], "kinetic_energy_percent": {"Te": 54, "Sn": 46}}, {"branches": 12, "range_cm-1": [95, 167], "kinetic_energy_percent": {"Te": 59, "Sn": 41}}], "zero_point_energy_meV_per_atom": 16.5, "vibrational_free_energy_meV_per_atom": {"50 K": 15, "100 K": 6, "200 K": -27, "298 K": -72, "600 K": -254, "1000 K": -555}, "vibrational_entropy_J_per_K_mol_atoms": {"50 K": 10.0, "100 K": 22.9, "200 K": 38.8, "298 K": 48.5, "600 K": 65.8, "1000 K": 78.5}, "isochoric_heat_capacity_J_per_K_mol_atoms": {"50 K": 14.9, "100 K": 21.5, "200 K": 24.0, "298 K": 24.5, "600 K": 24.8, "1000 K": 24.9}, "isochoric_specific_heat_at_298_K_J_per_g_K": 0.198, "mean_on_site_force_constant_N_per_m": {"Sn": 66, "Te": 66}, "rms_displacement_along_one_axis_at_298_K_Å": {"Sn": 0.13, "Te": 0.123}, "rms_displacement_along_one_axis_at_0_K_Å": {"Sn": 0.045, "Te": 0.043}, "rms_displacement_by_axis_at_298_K_Å": {"Sn": {"c": 0.137, "perpendicular to c": 0.126}, "Te": {"c": 0.121, "perpendicular to c": 0.123}}}, "structure": {"cell": {"a": 4.266, "c": 42.544}, "sites": [["Sn", "3a", 0, 0, 0], ["Sn", "6c", 0, 0, 0.2417], ["Te", "6c", 0, 0, 0.1301], ["Te", "6c", 0, 0, 0.3764]], "relaxed_in": "r²SCAN+rVV10", "starting_structure": "a calculated one from the Alexandria database"}, "ground_state": {"method": "r²SCAN+rVV10", "program": "dft", "energy_above_hull_meV_per_atom": 0, "magnetic_order": "none"}, "notes_on_the_results": {"notes": ["The zone's boundary is listed only where a wave doubles the cell. The softest mode there has 58% of its kinetic energy on Te and 42% on Sn, and moves the atoms mostly perpendicular to c."]}, "run_times": {"this_property": ["r²SCAN+rVV10 single point (7 atoms, 512 k-points): 38 s on 4 vCPUs (Intel Xeon).", "r²SCAN+rVV10 single point, 59 runs: from 21 s (7 atoms, 1,024 k-points) to 5.9 min (28 atoms, 128 k-points) on 16 vCPUs, summing to 2.4 h.", "phonopy, phonon spectrum and thermal properties from given force constants (7 atoms): 2 s on 4 vCPUs (AMD EPYC).", "phonopy, phonon density of states from given force constants (7 atoms): 2 s on 4 vCPUs (AMD EPYC).", "phonopy, phonon dispersion from given force constants (7 atoms): 1 s on 4 vCPUs (AMD EPYC).", "Together these used 38 vCPU-hours."]}}